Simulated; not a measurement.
{"property": "binding of a point defect to a dislocation", "host": "Ge", "host_structure": "diamond-cubic", "dislocation": "30° Shockley partial", "burgers_vector": "1/6⟨112⟩, 2.32 Å long", "line": "⟨110⟩", "glide_plane": "{111}", "form": "glide set, with its core atoms paired along the line", "defect": "Se in place of Ge", "series": ["Substitutes for Ge, and its vacancy, at the 30° Shockley partial in Ge, by defect", "Se in place of Ge at the dislocations of Ge, by dislocation", "Substitutional Se at the 30° Shockley partial in diamond-cubic elements, by host"], "definition": "The defect's energy in the perfect crystal less that at its best place found at the core, each over the same cell without it, so that a positive value means attraction. The defect is defined by the atoms added and removed, and may take any shape. The main value has the Fermi level at the middle of each method's own gap, and on each side the charge that HSE06 makes stable there, among those found. The cores' own bands keep their filling.", "cell": "A periodic cell of 576 atoms, 16.1 Å long along the line, has two straight dislocations of opposite sign, joined by a ribbon of intrinsic stacking fault. Each lies 19 Å from the nearest other, and the cell was strained to cancel its mean stress, except along the line. One dislocation takes the defect.", "method": "Plane-wave PAW DFT in our DFT code, at 0 K, with no vibrations or spin–orbit coupling. Every run has a cutoff of 330 eV (the middle of its fade, and below the program's default for many elements), with our DFT code's larger frozen core for Ge, and Gaussian smearing of 0.01 eV. r²SCAN relaxed the structures, at its own lattice. The values in HSE06 and a dielectric-dependent r²SCAN hybrid (5.6% exact exchange, which is 1/ε∞ in r²SCAN) are single points on those. Each supercell's energy follows our DFT code's search for lower electronic states, magnetic ones included. The reference is a perfect supercell of 576 atoms with the same length along the line. Forces are under 0.02 eV/Å, at the k-point (¼, ¼, ¼). Charged cells have Kumagai and Oba's correction, with r²SCAN's static permittivity (a mean of 17.7), and the two cells are aligned by the potential at the atoms farthest from the cores. A charge counts only where our own test finds its carriers bound to the defect, and not spread through the cell or along a core. A carrier that only a hybrid's own relaxation would trap is missed.", "search": "At the core the learned potential PET-MAD made 79 relaxations, from unlike sites and from random leaps. At each charge of the main search another learned potential relaxed 59 starts. DFT relaxed 13 structures: the lowest of those and some sites picked for their strain or bonding, and at other charges its own lowest and some with a bond opened. The perfect crystal was searched likewise, with 8 in DFT.", "known_errors": "This kind of calculation missed its small check against measurements. In Si, r²SCAN binds neutral O 44% and neutral B 90% more strongly than measured, and neutral Au 53% more weakly, though measurements average over sites. A weaker check of sites, mostly against images of nitride alloys, passed with 9 of 10: in eight cases in GaN, AlN and diamond (four from one experiment) r²SCAN puts the solute on the observed side of the core, as its size alone would, and in GaN it picks the dislocation that gathers more Al, but not the one that gathers more Mg. Binding energies in other hosts, and the charge levels, are unchecked. In 15 repeats, a cell with 1.8 times the atoms changed r²SCAN's binding by 0.025 eV (3%) on average, and by up to 0.08 eV (20%) for a charged dopant in GaAs. In 5, a longer line changed it by 0.016 eV (1%) on average. In 29 random cases, two searches from different seeds, one twice as wide and neither with exchanges of atoms, gave main values within 0.05 eV in 25. For a vacancy and an interstitial in SiC they differed by 0.6 and 0.7 eV (19 and 66%). In 6 cases the energy at some charge differed by over 0.1 eV, so the other charges and the levels are less sure. On 67 bindings in 14 semiconductors, r²SCAN in VASP differed by 0.024 eV (2%) on average, and at most by 0.18 eV (43%), for Cu in InP. That leaves out five in which VASP ended in another spin state, and those in which it gave no value. In 58 tests of r²SCAN, PBEsol and RPBE on small cells, these settings gave forces within 0.5% of those at 600 eV with the default cores.", "doubts": ["Some of these results are doubtful; see the notes after them."], "charge": {"at_the_core": 0, "in_the_perfect_crystal": 1}, "binding_energy_eV": {"r²SCAN": 0.92, "HSE06": 0.98, "dielectric-dependent r²SCAN hybrid": 0.95}, "agreement": "All find attraction. They span 0.06 eV, or 6% of their mean size.", "by_charge": {"+2": {"r²SCAN at the core": "4 Ge at 2.48–2.98 Å, 0.0 μB, but not stable while the clean core is neutral, so the core itself may hold these carriers", "r²SCAN in the perfect crystal": "4 Ge at 2.61 Å, 0.0 μB"}, "+1": {"r²SCAN at the core": "4 Ge at 2.48–2.90 Å, 1.0 μB, and metastable, as freeing carriers to a band gains 0.10 eV", "r²SCAN in the perfect crystal": "4 Ge at 2.62–2.63 Å, 1.0 μB"}, "0": {"r²SCAN at the core": "3 Ge at 2.48–2.51 Å, 0.0 μB", "r²SCAN in the perfect crystal": "4 Ge at 2.62–2.63 Å, 0.0 μB", "binding_eV": {"r²SCAN": 1.11, "HSE06": 1.23}}, "−2": {"r²SCAN at the core": "leaves electrons in a band", "r²SCAN in the perfect crystal": "leaves electrons in a band"}}, "charge_levels": {"about": "Transitions between the charges that count, in eV above the perfect crystal's valence edge, so with no shallow, hydrogen-like ones. HSE06 has only the charges that r²SCAN makes stable in or near its gap, at the core or in the crystal. The core's are given only within the window in which the clean core stays neutral, as judged by the clean array's bands and by opening a bond to trap two carriers.", "r²SCAN": {"crystal's_gap": 0.34, "in_the_perfect_crystal": {"+2/+1": 0.1}, "window": [0.09, 0.23], "at_the_core": "none found", "binding_eV_with_the_Fermi_level_at_the_window's_ends": [0.82, 0.97]}, "HSE06": {"crystal's_gap": 0.77, "in_the_perfect_crystal": {"+2/+1": 0.35, "+1/0": 0.64}, "window": [0.11, 0.61], "at_the_core": "none found", "binding_eV_with_the_Fermi_level_at_the_window's_ends": [0.46, 1.2]}}, "by_place": {"about": "r²SCAN's binding at each unlike place that it relaxed, with the charge 0 there and in the perfect crystal. It leaves out 1 where the defect didn't hold that charge or the other dislocation changed, which may be lower.", "columns": ["x from the core's middle (Å)", "y", "the clean site's volume (% over the crystal's)", "nearest atoms", "binding (eV)"], "rows": [[0.2, 1.0, 2.3, "3 Ge at 2.48–2.51 Å", 1.11], [0.3, 1.0, 1.7, "4 Ge at 2.44–2.86 Å", 0.94], [-2.0, -0.3, 8.5, "4 Ge at 2.41–3.00 Å", 0.73], [2.4, 0.0, 0.4, "4 Ge at 2.49–2.72 Å", 0.68], [11.2, -9.1, 0.1, "4 Ge at 2.61–2.63 Å", 0.1, "between the dislocations"]]}, "structures_in_r²SCAN": {"about": "Of the main states. Atoms are given in Å from the guest, with z along the line, and at the core y normal to {111}. The crystal's nearest neighbours are 2.46 Å apart. A Löwdin charge depends on its basis, and suits only a comparison of the two places.", "clean_core": {"period_ang": 8.03, "in_8.03_ang_of_line": {"rings_of_3_4_5_or_7_atoms": {"5": 3}, "atoms_without_their_four_usual_neighbours": {}}, "shortest_and_longest_bonds_ang": {"Ge–Ge": [2.41, 2.57]}, "least_and_greatest_bond_angle_deg": [90, 126]}, "at_the_core": {"ang_from_the_core's_middle": 1.0, "side": "the extra half-plane's (compressed)", "clean_site's_Voronoi_volume_percent_over_the_crystal's": 2.3, "clean_site's_neighbours": {"Ge": 4}, "electron's_potential_energy_at_the_clean_site_over_the_far_atoms'_eV": 0.11, "nearest_atoms": "3 Ge at 2.48–2.51 Å", "ang_off_its_site": 0.23, "host_atoms_that_moved_over_0.3_bonds": 1, "Lowdin_charge_e": -0.04, "moment_added_to_the_cell_muB": 0.0, "atoms": ["Se 0.00 0.00 0.00", "Ge -0.08 2.43 -0.49", "Ge -2.25 -1.02 -0.15", "Ge 2.09 -1.05 -0.93", "Ge 3.20 -0.19 1.14", "Ge -1.21 3.12 1.60", "Ge 1.90 -0.99 3.08", "Ge -3.34 -0.19 1.90", "Ge 2.25 3.12 -0.68", "Ge -1.89 -3.45 0.26", "Ge -3.27 -0.17 -2.26", "Ge 1.69 -3.49 -1.31", "Ge -1.20 3.08 -2.55", "Ge -0.06 2.24 3.57", "Ge 3.33 2.28 1.31", "Ge 3.16 -0.17 -2.96", "Ge 0.07 -0.05 4.42"]}, "in_the_perfect_crystal": {"nearest_atoms": "4 Ge at 2.62–2.63 Å", "ang_off_its_site": 0.0, "host_atoms_that_moved_over_0.3_bonds": 0, "Lowdin_charge_e": 0.03, "moment_added_to_the_cell_muB": 1.0, "guest's_Hirshfeld_moment_muB": 0.04, "charge_correction_eV": 0.05, "atoms": ["Se 0.00 0.00 0.00", "Ge 0.00 2.62 0.00", "Ge 1.24 -0.87 -2.14", "Ge -2.48 -0.87 0.00", "Ge 1.24 -0.88 2.14", "Ge -0.02 0.01 -4.04", "Ge 1.16 -3.32 -2.00", "Ge 3.52 0.01 -2.00", "Ge -0.02 0.01 4.05", "Ge -1.18 3.29 2.04", "Ge -1.18 3.29 -2.04", "Ge -2.32 -3.32 0.00", "Ge 2.36 3.29 0.00", "Ge -3.50 0.01 2.04", "Ge 1.16 -3.32 2.01", "Ge -3.50 0.01 -2.04", "Ge 3.52 0.01 2.01"]}}, "notes_on_the_results": {"doubts": ["Our DFT code warned of gap_may_close in HSE06 and the dielectric-dependent r²SCAN hybrid."]}, "run_times": ["r²SCAN relaxation of the host alone in the dipole's cell, with a search for lower electronic states, in our DFT code (576 atoms): 397 s on 32 vCPUs (AMD EPYC).", "a search of a defect's sites and shapes, with the learned potential PET-MAD, 2 runs (576 atoms): 192 to 280 s each on 16 vCPUs (AMD EPYC).", "r²SCAN relaxation of the defect in the dipole's cell, with a search for lower electronic states, in our DFT code, 13 runs (576 atoms): 32 to 65 s each on one H100.", "relaxations with a learned potential, and not DFT, 8 runs (576 atoms): 2 to 15 s each on one shared H100.", "r²SCAN relaxation of the host after the guest has left, in the dipole's cell, with a search for lower electronic states, in our DFT code (576 atoms): 37 s on one H100.", "HSE06 single point of the defect in the dipole's cell, with a search for lower electronic states, in our DFT code, 3 runs (576 atoms): 57 to 65 s each on one H100.", "HSE06 single point of the host alone in the dipole's cell, with a search for lower electronic states, in our DFT code (576 atoms): 48 s on one H200.", "r²SCAN relaxation of carriers that the clean core traps, in the dipole's cell, with a search for lower electronic states, in our DFT code, 2 runs (576 atoms): 408 to 462 s each on 32 vCPUs (AMD EPYC).", "dielectric-dependent r²SCAN hybrid single point of the defect in the dipole's cell, with a search for lower electronic states, in our DFT code (576 atoms): 71 s on one H100.", "dielectric-dependent r²SCAN hybrid single point of the host alone in the dipole's cell, with a search for lower electronic states, in our DFT code (576 atoms): 66 s on one H200.", "r²SCAN relaxation of the host alone in the perfect supercell, with a search for lower electronic states, in our DFT code (576 atoms): 359 s on 32 vCPUs (AMD EPYC).", "r²SCAN relaxation of the defect in the perfect supercell, with a search for lower electronic states, in our DFT code, 8 runs (576 atoms): 31 to 67 s each on one H100.", "HSE06 single point of the defect in the perfect supercell, with a search for lower electronic states, in our DFT code, 3 runs (576 atoms): 56 to 58 s each on one H100.", "HSE06 single point of the host alone in the perfect supercell, with a search for lower electronic states, in our DFT code (576 atoms): 46 s on one H200.", "dielectric-dependent r²SCAN hybrid single point of the defect in the perfect supercell, with a search for lower electronic states, in our DFT code (576 atoms): 70 s on one H100.", "dielectric-dependent r²SCAN hybrid single point of the host alone in the perfect supercell, with a search for lower electronic states, in our DFT code (576 atoms): 62 s on one H200."]}